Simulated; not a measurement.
{"film": "amorphous Ga–Zn oxide (Ga:Zn = 1:1)", "defect": "one added H", "method": "Plane-wave PAW DFT in VASP 6.6.1, with the potentials In_d, Ga_d_GW, Zn, O and H, at 450 eV, in a periodic amorphous cell of about 72 metal atoms, made self-consistent at the one k-point (¼, ¼, ¼). Each run begins with a rough one in PBEsol, which in a charged cell gives a BRMIX warning, as it starts from neutral atoms. Every run is a single point at a structure that r²SCAN relaxed in our DFT code, in a cell that a learned potential had quenched. A defect's structure is a minimum from a search about one site. It needn't be the lowest there, nor its charge the stable one. The cell has one defect for about 100 O, and a uniform background cancels any charge. Its O are matched to the perfect film's by the least movement, which also names any vacant site, and a distance from the defect is from the nearest of that site and its H. r²SCAN and LAK are meta-GGAs, and HSE06 is a screened hybrid. A quadrupole coupling, as NMR sees it, is C_Q = eQV_zz/h, where V_zz is the largest principal value in size of the electric field gradient at the nucleus, with the atoms at rest and no spin. η is that tensor's asymmetry, from 0 to 1, and near 1 the sign of C_Q means little. Q is 2.85783 for ²H, −25.58 for ¹⁷O, 772 for ¹¹⁵In, 107 for ⁷¹Ga and 122 for ⁶⁷Zn, in mb (Pyykkö, Mol. Phys. 116, 1328, 2018), the last good to 8%. The cores are frozen, so their polarisation is left out. The atoms described are any H, any hydroxyl's O, the nearest metal to any H on metal and, where electrons are trapped, the nearby metal or pair of metals whose spheres gain most s electrons in r²SCAN. Beside an H, those must also match the metals that hold the electrons in our DFT code. If that leaves no O or no metal, the most changed one is added, which is that within 4 Å whose 1s level the defect moves most, up or down. In, Ga and Zn count as bonded to O within 2.65, 2.35 and 2.5 Å, and to H within 2.45, 2.2 and 2.25, and H to O within 1.3.", "film's_making": "The film is modelled by 8 cubic, periodic and stoichiometric cells of 162 atoms, with no surface and no hydrogen of their own. A learned potential cooled each from a melt, at 10 K/ps from 1,900 to 700 K, at no pressure. r²SCAN relaxed the cells to zero pressure, though a cube keeps a shear stress of about 1 GPa, and aged them: it put a vacancy (neutral, and +2) or a proton at each O, or a hydride beside each metal atom, relaxed, undid that and relaxed again, and kept any form that was over 0.04 eV lower with no O–O or metal–metal bond. A wider search can still find lower ones. A sputtered or ALD film isn't made so, and its structure may differ.", "known_errors": "Against PySCF's r²SCAN with all electrons in 11 small molecules, the gradients at In, Ga and Zn were on average 10 to 12% too small with the usual potentials, and 2 to 4% with semicore ones, which free the next s and p shells. With either they were about 4% too small at O, and 3% too large at H. In four cells of amorphous InGaZnO₄, semicore potentials raised In's by 10%, Ga's by 9% and Zn's by 4%. No value here is corrected for that. In five defects' cells with the usual potentials, a cutoff of 600 eV or four k-points moved an element's in r²SCAN by under 1% on average. No larger cell was tried, and no second code has repeated a film.", "lab_check": "Against seven measured couplings of Zn, Ga and O in crystalline oxides and hydroxides, r²SCAN's median miss was 20%, which misses our bar of 15%, LAK's 20% and HSE06's 18%. r²SCAN's were 20 to 26% too small at three Ga, 43% at the one Zn, and up to 17% too large at three O. With semicore potentials, which we tried afterwards, its median miss was 18%. We found none at In or H, or in a film.", "series": "Quadrupole couplings: added H atoms in amorphous Ga–Zn oxide (Ga:Zn = 1:1)", "cell": {"name": "cell 8, site 152", "atoms_with_no_defect": "Ga36 Zn36 O90", "side_Å": 12.65, "film's_density_g/cm³": 5.17}, "charge": "−1", "hydrogen_is": "a hydroxyl", "atoms_within_4_Å_of_the_defect_or_described_below,_by_their_numbers_in_this_cell,_xyz_in_Å": "H 162: 0.00 0.00 0.00; O 148: 0.36 -0.72 -0.64; O 99: -0.87 1.06 0.79; Zn 66: -0.88 -2.28 -0.25; Ga 15: 2.20 -1.15 -0.33; Zn 52: 0.36 0.31 -2.50; Ga 12: -2.06 1.56 -0.48; O 126: -1.30 1.37 -2.19; Ga 7: -0.79 1.13 2.61; O 135: 0.68 0.01 2.89; O 136: 2.97 0.39 0.26; Zn 57: 0.65 -1.86 2.34; O 152: -2.08 -1.79 -1.65; Ga 4: 2.47 1.95 -0.70; O 77: -1.13 -2.53 1.74; O 79: 2.05 -2.35 1.03; Zn 58: 0.35 2.97 -1.59; O 146: 2.18 0.84 -2.77; O 115: -3.59 0.53 -0.28; O 141: 2.91 -1.62 -1.96", "about_this_form": ["Its H is bonded as at charge +1, and metals nearby trap the two further electrons. Except in Ga-rich films with no In, such forms nearly always lie over their site's form at +1 in HSE06, even with the Fermi level at the conduction edge.", "The film doesn't go back once this defect is undone, so its changes include a lasting rearrangement."], "nuclei": [{"nucleus": "²H of atom 162", "is": "a hydroxyl's H", "neighbours_(and_how_many_O_each_metal_has)": "nearest O at 1.027 and 1.59 Å; its O has Ga at 1.91 Å (4 O), Zn at 2.03 Å (4 O), Zn at 2.12 Å (4 O)", "C_Q_MHz": {"r²SCAN": 0.141, "LAK": 0.138, "HSE06": 0.14}, "η": {"r²SCAN": 0.03, "LAK": 0.03, "HSE06": 0.03}}, {"nucleus": "¹⁷O of atom 148", "is": "a hydroxyl's O", "neighbours_(and_how_many_O_each_metal_has)": "Ga at 1.91 Å (4 O), Zn at 2.03 Å (4 O), Zn at 2.12 Å (4 O); H at 1.027 Å", "from_the_defect_Å": 1.03, "in_the_perfect_film": "Ga at 1.80 Å (4 O), Zn at 1.90 Å (4 O), Zn at 1.91 Å (4 O)", "moved_from_there_Å": 0.38, "in_the_perfect_film_in_r²SCAN": {"C_Q_MHz": 5.04, "η": 0.1}, "C_Q_MHz": {"r²SCAN": -3.81, "LAK": -4.1, "HSE06": -3.83}, "η": {"r²SCAN": 0.36, "LAK": 0.32, "HSE06": 0.36}}, {"nucleus": "⁶⁷Zn of atom 58", "is": "a metal with a share of the trapped electrons", "neighbours": "O at 1.92, 2.04 and 2.37 Å; nearest metal Ga at 2.51 Å", "from_the_defect_Å": 3.38, "in_the_perfect_film": "O at 1.89, 1.95, 1.99 and 2.06 Å; nearest metal Ga at 2.82 Å", "moved_from_there_Å": 0.55, "s_electrons_gained_in_r²SCAN": 0.12, "in_the_perfect_film_in_r²SCAN": {"C_Q_MHz": 15.6, "η": 0.28}, "C_Q_MHz": {"r²SCAN": 30.4, "LAK": 31.1, "HSE06": 31.3}, "η": {"r²SCAN": 0.78, "LAK": 0.8, "HSE06": 0.83}}, {"nucleus": "⁷¹Ga of atom 4", "is": "a metal with a share of the trapped electrons", "neighbours": "O at 1.89, 1.89 and 1.90 Å; nearest metal Zn at 2.51 Å", "from_the_defect_Å": 3.22, "in_the_perfect_film": "O at 1.81, 1.81, 1.84 and 1.87 Å; nearest metal Zn at 2.81 Å", "moved_from_there_Å": 0.31, "s_electrons_gained_in_r²SCAN": 0.06, "in_the_perfect_film_in_r²SCAN": {"C_Q_MHz": 14.8, "η": 0.57}, "C_Q_MHz": {"r²SCAN": -12.6, "LAK": -14.0, "HSE06": -13.9}, "η": {"r²SCAN": 0.48, "LAK": 0.43, "HSE06": 0.43}}], "other_atoms_within_4_Å": {"columns": "the atom (and its neighbours), its distance from the defect in Å, C_Q in MHz in the perfect film in r²SCAN, the same here in r²SCAN, LAK and HSE06, and η here in r²SCAN", "rows": ["O 99 (Ga2) 1.59 -6.27 -5.30 -4.88 -5.56 0.88", "Zn 66 (4 O) 2.46 23.0 22.4 22.6 22.6 0.94", "Ga 15 (4 O) 2.50 17.8 17.2 17.4 18.1 0.61", "Zn 52 (4 O) 2.54 21.5 -23.4 -23.9 -24.5 0.75", "Ga 12 (4 O) 2.63 -17.3 -10.0 -10.0 -10.5 0.30", "O 126 (GaZn3) 2.89 -2.87 4.62 4.40 4.73 0.66", "Ga 7 (4 O) 2.95 -17.2 -16.6 -16.7 -17.6 0.45", "O 135 (Ga2Zn) 2.97 5.22 5.13 4.74 5.32 0.30", "O 136 (Ga2Zn) 3.01 5.86 6.03 5.62 6.22 0.20", "Zn 57 (4 O) 3.06 -8.3 -4.6 -4.6 -4.8 0.73", "O 152 (Ga2Zn) 3.20 5.47 5.68 5.32 5.86 0.24", "O 77 (GaZn3) 3.28 -1.46 -1.25 -1.13 -1.30 0.38", "O 79 (GaZn2) 3.28 5.25 5.05 4.69 5.25 0.37", "O 146 (GaZn2, was GaZn3) 3.63 -1.90 -3.21 -3.10 3.31 0.98", "O 115 (Ga3) 3.64 5.15 5.32 4.97 5.51 0.14", "O 141 (Ga3) 3.87 6.25 4.82 4.44 5.07 0.72"]}, "run_times": ["r²SCAN ground state, with core levels and field gradients, in VASP, 2 runs (162 to 163 atoms): 551 to 634 s each on 16 vCPUs (AMD EPYC).", "LAK ground state, with core levels and field gradients, in VASP (163 atoms): 508 s on 16 vCPUs (AMD EPYC).", "HSE06 ground state, with core levels and field gradients, in VASP (163 atoms): 2,911 s on 16 vCPUs (Intel Xeon)."]}